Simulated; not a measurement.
{"material": "amorphous Al₄₄Si₂₆B₁₈Mg₁₂ oxynitride with 8% N", "family": "silicate glasses and oxynitrides", "design": {"base": "Al", "second": "Mg", "second_percent": 12, "third": "Si", "third_percent": 26, "fourth": "B", "fourth_percent": 18, "nitrogen": 8}, "nominal_atomic_percent": {"Al": 17.53, "B": 7.17, "Mg": 4.78, "N": 4.81, "O": 55.34, "Si": 10.36}, "method": "One cell of this glass, which learned potentials quenched from the melt and DFT then relaxed. One cell's values scatter about the glass's. Springs kept the hot anions from pairing. So fast a quench leaves more disorder than a real glass has, and the composition may really crystallise or unmix. VASP then calculated the cells in r²SCAN+rVV10 at one k-point, without spin. A cell counts as relaxed if no force is over 0.15 eV/Å. A learned potential proposes how the ions follow a strain or a field, and directions in which it slides are pinned. That can leave one cell's modulus a fifth too high. The moduli are Voigt's averages, an upper bound. Neighbours are counted within 1.32 times the cation's usual distance to its three nearest anions, and their means are over the cations. The mean bond length averages each kind of bond's median. The formation energy is from the elements' crystals and molecules, whose runs had their own cutoff and k-meshes, with no correction. The electrons' responses are plain r²SCAN's. The spectrum is of independent electrons on a finer mesh, with the empty bands raised by HSE06's shift. Tauc's line is fitted where α is 30,000 to 200,000 per cm, and no gap is given where it ends well below the cells' lowest transitions. The index is at 633 nm, from ε∞ in a finite field, with that spectrum's dispersion.", "check_against_measurements": {"summary": "Against measurements on dense films and bulk glasses of oxides and oxynitrides, this method's mean error, and its root-mean-square error in a change, were: density 1% low and 5% (45 cases); Young's modulus 18% low and 21% (29 cases); index 1% high and 3% (34 cases); dielectric constant κ 3% low and 37% (76 cases); Tauc gap 13% low and 23% (31 cases, and 1 with no value). Over amorphous materials of all sorts, they were 1% high and 2% for 50 bond lengths, and 1% high and 13% for 53 coordination numbers. No formation energy or thermal conductivity was compared.", "properties": {"density": {"bar": "met", "least_change_taken_as_resolved": "12%"}, "Young's modulus": {"bar": "missed, with an error in a change of 21% (23% among films), against a bar of 11% and 64% for predicting no change", "least_change_taken_as_resolved": "26%"}, "refractive index": {"bar": "missed, with an error in a change of 4.1% among films, against a bar of 3.5% and 19% for predicting no change", "least_change_taken_as_resolved": "7%"}, "dielectric constant κ": {"bar": "missed, with an error in a change of 37% (45% among films), against a bar of 15% and 90% for predicting no change", "least_change_taken_as_resolved": "45%"}, "Tauc gap": {"bar": "missed, with an error in a change of 23%, against a bar of 9% and 39% for predicting no change", "least_change_taken_as_resolved": "26%"}, "mean bond length": {"bar": "missed, with an error in a change of 2.7% among films, against a bar of 2% and 22% for predicting no change", "least_change_taken_as_resolved": "4%"}, "mean coordination number": {"bar": "missed, with an error in a change of 13% (15% among films), against a bar of 10% and 69% for predicting no change", "least_change_taken_as_resolved": "17%"}}}, "atoms_in_the_cell": {"Al": 17, "B": 8, "Mg": 5, "N": 5, "O": 55, "Si": 10}, "density_g_per_cm3": 2.628, "youngs_modulus_gpa": 100.891, "mean_coordination": 4.125, "mean_bond_length_angstrom": 1.742, "formation_energy_ev_per_atom": -2.813, "static_dielectric_constant": 6.426, "refractive_index": 1.606, "tauc_gap_ev": 5.764, "bulk_modulus_gpa": 83.106, "shear_modulus_gpa": 38.874, "electronic_dielectric_constant": 2.542, "hse06_gap_between_levels_at_gamma_ev": 5.07, "failures": [], "structure_from_the_learned_potential": {"cubic_cell_side_angstrom": 10.635, "positions_angstrom": {"Al": [[8.246, 3.925, 0.389], [5.457, 9.906, 9.979], [8.293, 9.705, 10.139], [3.46, 0.676, 3.18], [9.421, 2.774, 5.161], [0.686, 8.525, 6.455], [0.481, 5.484, 7.736], [4.607, 8.247, 7.178], [9.2, 10.525, 3.607], [3.236, 1.948, 5.642], [2.851, 8.807, 1.579], [0.766, 6.409, 4.627], [3.3, 4.798, 9.319], [7.562, 7.106, 10.568], [9.376, 6.293, 2.001], [0.598, 5.188, 0.189], [0.169, 7.716, 10.076]], "B": [[7.262, 1.746, 9.372], [8.772, 5.452, 4.474], [9.812, 9.465, 7.909], [10.548, 2.996, 1.609], [3.155, 9.599, 5.513], [0.714, 8.804, 3.378], [2.295, 3.088, 7.904], [1.307, 2.735, 3.677]], "Mg": [[5.658, 1.704, 1.173], [0.669, 0.36, 1.227], [5.349, 3.462, 6.802], [6.416, 10.466, 3.915], [8.503, 0.387, 6.443]], "N": [[4.074, 8.497, 5.449], [10.051, 3.964, 0.733], [7.93, 3.037, 9.401], [7.133, 0.737, 10.432], [1.233, 3.094, 2.27]], "O": [[8.494, 4.2, 4.766], [9.054, 1.173, 4.71], [8.708, 10.034, 8.445], [8.021, 5.652, 0.986], [7.852, 0.237, 2.494], [4.129, 8.867, 0.03], [4.493, 0.776, 10.135], [8.458, 7.699, 2.476], [3.514, 0.192, 4.918], [5.132, 0.886, 2.85], [6.65, 1.465, 8.142], [1.815, 8.321, 10.586], [6.754, 8.723, 10.381], [4.748, 6.115, 4.294], [2.563, 10.519, 1.951], [6.919, 5.998, 9.418], [9.873, 1.82, 1.903], [4.789, 4.671, 8.308], [3.196, 8.134, 8.188], [7.51, 2.649, 1.407], [9.616, 4.674, 7.804], [0.605, 6.64, 6.428], [2.042, 2.31, 6.884], [1.968, 4.452, 8.008], [5.734, 6.947, 7.269], [4.072, 8.193, 2.669], [9.963, 5.749, 3.687], [3.623, 6.36, 9.985], [5.299, 9.808, 8.04], [3.673, 2.531, 0.924], [6.577, 0.139, 5.893], [0.623, 6.142, 9.332], [0.125, 9.999, 3.037], [0.428, 8.163, 4.596], [3.678, 4.363, 2.678], [7.016, 4.489, 7.255], [9.439, 10.633, 0.486], [8.391, 9.281, 4.545], [2.253, 4.508, 0.277], [4.068, 3.706, 5.291], [2.176, 5.472, 4.471], [2.51, 2.079, 3.966], [0.129, 6.63, 1.041], [1.54, 8.134, 2.599], [9.071, 8.022, 10.296], [8.006, 6.536, 4.805], [2.03, 9.592, 6.217], [3.128, 2.82, 9.032], [0.13, 8.594, 8.403], [6.243, 8.303, 3.891], [0.418, 3.022, 4.614], [1.656, 1.089, 10.329], [10.013, 9.731, 6.589], [8.808, 2.459, 6.827], [4.607, 1.639, 6.775]], "Si": [[3.659, 4.916, 4.233], [6.114, 5.653, 8.11], [2.697, 3.662, 1.618], [5.728, 0.532, 7.18], [8.355, 1.137, 1.201], [3.121, 1.607, 10.233], [8.386, 3.652, 7.856], [4.694, 7.741, 4.056], [3.186, 7.878, 9.753], [7.826, 7.915, 3.938]]}}, "structure_relaxed_by_dft": {"cubic_cell_side_angstrom": 10.624, "positions_angstrom": {"Al": [[8.243, 3.928, 0.387], [5.457, 9.897, 9.973], [8.274, 9.687, 10.118], [3.45, 0.687, 3.17], [9.422, 2.776, 5.165], [0.688, 8.516, 6.451], [0.479, 5.478, 7.732], [4.605, 8.232, 7.171], [9.196, 10.524, 3.601], [3.214, 1.933, 5.636], [2.862, 8.802, 1.578], [0.777, 6.405, 4.622], [3.292, 4.797, 9.308], [7.551, 7.094, 10.556], [9.365, 6.31, 2.006], [0.603, 5.188, 0.189], [0.171, 7.711, 10.066]], "B": [[7.241, 1.746, 9.365], [8.771, 5.457, 4.489], [9.788, 9.453, 7.891], [10.541, 2.991, 1.588], [3.142, 9.582, 5.509], [0.723, 8.796, 3.373], [2.277, 3.078, 7.895], [1.304, 2.748, 3.671]], "Mg": [[5.655, 1.718, 1.176], [0.665, 0.345, 1.212], [5.332, 3.431, 6.811], [6.411, 10.475, 3.909], [8.495, 0.388, 6.43]], "N": [[4.061, 8.479, 5.444], [10.049, 3.947, 0.7], [7.912, 3.035, 9.394], [7.112, 0.726, 10.42], [1.23, 3.1, 2.264]], "O": [[8.493, 4.204, 4.779], [9.045, 1.183, 4.7], [8.669, 10.012, 8.418], [8.02, 5.653, 0.994], [7.849, 0.226, 2.485], [4.124, 8.867, 0.038], [4.485, 0.77, 10.105], [8.445, 7.705, 2.489], [3.487, 0.184, 4.897], [5.125, 0.884, 2.838], [6.629, 1.48, 8.124], [1.812, 8.32, 10.579], [6.742, 8.705, 10.387], [4.765, 6.104, 4.292], [2.554, 10.513, 1.943], [6.92, 5.984, 9.404], [9.866, 1.807, 1.897], [4.784, 4.661, 8.308], [3.195, 8.121, 8.18], [7.511, 2.642, 1.399], [9.598, 4.678, 7.808], [0.599, 6.633, 6.423], [2.022, 2.292, 6.881], [1.964, 4.452, 7.992], [5.736, 6.936, 7.252], [4.086, 8.177, 2.659], [9.957, 5.756, 3.683], [3.628, 6.355, 9.983], [5.307, 9.783, 8.036], [3.675, 2.527, 0.916], [6.571, 0.15, 5.884], [0.635, 6.144, 9.322], [0.12, 9.985, 3.019], [0.444, 8.162, 4.598], [3.682, 4.351, 2.68], [7.002, 4.471, 7.242], [9.429, 10.618, 0.46], [8.392, 9.29, 4.554], [2.256, 4.51, 0.275], [4.063, 3.691, 5.297], [2.187, 5.47, 4.47], [2.507, 2.084, 3.961], [0.13, 6.628, 1.041], [1.555, 8.122, 2.598], [9.058, 8.007, 10.274], [8.014, 6.548, 4.828], [2.032, 9.584, 6.239], [3.115, 2.82, 9.024], [0.125, 8.589, 8.395], [6.242, 8.308, 3.909], [0.42, 3.041, 4.617], [1.643, 1.092, 10.321], [10.002, 9.723, 6.571], [8.81, 2.452, 6.827], [4.573, 1.61, 6.773]], "Si": [[3.671, 4.904, 4.237], [6.111, 5.64, 8.094], [2.698, 3.659, 1.615], [5.715, 0.524, 7.176], [8.357, 1.131, 1.194], [3.115, 1.601, 10.214], [8.372, 3.645, 7.852], [4.695, 7.731, 4.056], [3.185, 7.872, 9.748], [7.822, 7.923, 3.955]]}}, "run_times": ["melt and quench on the learned potential PET-MAD-S 1.6 (with VASP's single points, to correct its pressure), 6 runs (98 to 103 atoms): 7,076 to 9,046 s each on 4 vCPUs (AMD EPYC).", "r²SCAN+rVV10 relaxation in VASP, 6 runs (98 to 103 atoms): 177 to 551 s each on 16 vCPUs (AMD EPYC, Intel Xeon).", "r²SCAN response to a field in VASP, 4 runs (100 to 103 atoms): 609 to 1,203 s each on 16 vCPUs (AMD EPYC).", "r²SCAN+rVV10 force constants in VASP, 4 runs (100 to 103 atoms): 309 to 606 s each on 16 vCPUs (AMD EPYC, Intel Xeon).", "r²SCAN+rVV10 elastic constants in VASP, 6 runs (98 to 103 atoms): 553 to 828 s each on 16 vCPUs (AMD EPYC, Intel Xeon).", "HSE06 levels in VASP, 4 runs (100 to 103 atoms): 75 to 132 s each on 16 vCPUs (AMD EPYC, Intel Xeon).", "r²SCAN optical spectrum in VASP, 4 runs (100 to 103 atoms): 277 to 715 s each on 16 vCPUs (AMD EPYC, Intel Xeon)."]}